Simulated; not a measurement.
{"formula": "Cd3ZnS4", "space_group": "P-43m", "property": "point defect", "of": {"defect": "Zn vacancy"}, "method": {"name": "r²SCAN supercell at one k-point, searched from several starting structures in PBEsol, corrected for its size, and set against HSE06's band edges", "program": "VASP 6.6.1, with our DFT code for the band edges and the permittivity, and pydefect 0.10.1 for the correction", "known_error": "This sort of defect wasn't checked systematically, but donors' levels deeper than 0.1 eV were 0.4 eV from measured ones on average, and anion vacancies' 0.6 eV, and localised holes were up to 0.8 eV too deep; formation energies were 0.5 eV off for Schottky and Frenkel pairs, nearly all in halides, and a like calculation of neutral oxygen vacancies was 0.8 eV off."}, "notes": ["The remaining notes are on the crystal's structure and ground state.", "The gap in r²SCAN is typically 20 to 30% too narrow, by our tests."], "caution": "Some of these results are doubtful; see the notes after them.", "values": {"host_band_gap_eV": 2.33, "stable_charges": [4, 2, -1, -2], "further_charges_may_be_stable": true, "transition_levels": [{"charges": "+4/+2", "above_valence_band_eV": 0.08, "below_conduction_band_eV": 2.25}, {"charges": "+2/-1", "above_valence_band_eV": null, "below_conduction_band_eV": null}, {"charges": "-1/-2", "above_valence_band_eV": 1.16, "below_conduction_band_eV": 1.17, "kind": "hole localised at the defect"}], "formation_energy_with_fermi_level_at_valence_band_top_eV": {"+4": 1.03, "+3": 1.2, "+2": 1.2, "0": 2.71, "-1": 3.35, "-2": 4.51}, "formation_energy_with_fermi_level_in_mid_gap_eV": 2.18, "growth_for_these_energies": {"favours_the_defect": "most", "chemical_potentials_from_elements_at_0_K_eV": {"Zn": -1.96}, "in_equilibrium_with": ["the phases into which the crystal would decompose, in its place", "elemental S", "solid ZnS from the Materials Project"]}, "opposite_growth": {"chemical_potentials_from_elements_at_0_K_eV": {"Zn": -0.34}, "in_equilibrium_with": ["the phases into which the crystal would decompose, in its place", "elemental Cd", "solid CdS from the Materials Project", "solid ZnS from the Materials Project"], "adds_to_formation_energy_eV": 1.62}, "unpaired_electrons": {"+4": 0, "+2": 0, "-1": 1, "-2": 0}, "capture_of_a_carrier": {"charge_before": -1, "captures": "electron", "zero_phonon_line_eV": 1.17, "relaxation_energy_eV": 0.6, "mean_phonon_energy_meV": 17, "huang_rhys_factor": 35.3, "classical_barrier_to_nonradiative_capture_eV": 0.14, "emission_peak_if_radiative_eV": 0.57, "emission_width_at_300_K_eV": 0.42}}, "structure": {"cell": {"a": 5.753}, "sites": [["Cd", "3c", 0, 0.5, 0.5], ["Zn", "1a", 0, 0, 0], ["S", "4e", 0.2365, 0.2365, 0.2365]], "relaxed_in": "r²SCAN", "starting_structure": "a calculated one from the Materials Project"}, "ground_state": {"method": "r²SCAN", "program": "our DFT code", "energy_above_hull_meV_per_atom": 13, "magnetic_order": "none"}, "notes_on_the_results": {"notes": ["Charges from +4 to −2 were calculated, in a supercell of 48 atoms whose images lie 10.0 Å apart. There, at one mean-value k-point, away from Γ, VASP relaxed 39 defect structures with PBEsol, and then, with r²SCAN, the best at each charge that the defect held. A relaxation stops, often at its first step in the second functional, once it is predicted to gain under 4 meV more in the first or 8 meV in the second, and that gain is counted. One that runs out of steps may have up to 50 meV left. The size correction (after Kumagai and Oba) uses a static permittivity of 9.1.", "Aligned by the mean electrostatic potential, HSE06's valence-band top lies 0.40 eV below r²SCAN's, and its conduction-band bottom 0.20 eV above r²SCAN's, whose gap is 1.73 eV with the supercell's settings. Unless it is said below, a deep level stays put while those edges move, so its depth changes by that edge's shift.", "The level (+4/+2) takes more than one electron at once, but there the charge +3 lies 0.08 eV higher, so near that a negative U isn't shown. The level (+2/−1) isn't settled, since if the localised hole comes out too deep, it comes out too near the valence band. The crossing (+2/−2) doesn't depend on that, and lies 0.83 eV above the valence-band top. At the level (−1/−2) the hole is localised on a single S (one with 3 Cd neighbours). Its energy is taken from the orbital that it empties, in the distorted cell with that orbital filled, since r²SCAN would spread it out, and moves with the valence-band top from r²SCAN to HSE06.", "At a charge of −2, its 4 nearest S (at first 2.36 Å away) move by under 0.05 Å on average. At a charge of +2, one S atom nearby moves 2.2 Å, into the empty site, and then has 2 S at 2.10 Å. At a charge of +4, one S atom nearby moves 2.1 Å, into the empty site, and then has 2 S at 1.98 to 2.12 Å, while one other S atom moves 2.0 Å towards the site, and 4 atoms have between them formed 3 S–S bonds of 1.98 to 2.12 Å. At a charge of −1 the defect has the localised hole. 74% of its orbital is on one S. The S's 3 bonds to Cd, of 2.47 Å, lengthen by 0.10 Å. The S moves 0.50 Å relative to those neighbours.", "At a charge of 0 it or the atoms near it can rearrange, but the best such structure that was found misses being stable by 0.07 eV where it comes nearest: its 4 nearest S (at first 2.36 Å away) move by up to 0.5 Å inwards, and two S have formed a bond of 2.10 Å.", "These energies put the crystal 13 meV per atom above its competing phases of other formulas, which is within the functional's error, so it is taken as level with them, which narrows the chemical potentials' range or fixes them.", "At a charge of −1 the defect can capture an electron from the conduction-band bottom, which frees 1.17 eV. The atoms then move, by 6.0 amu^½ Å in mass-weighted distance, and give 0.60 eV to phonons, so the emission peaks at 0.57 eV. Of that relaxation, 0.16 eV is the correction for the cell's size, mostly for the ions' polarisation beyond it. The motion and its forces are only those within the cell. By the forces that set off that motion, the phonons' mean energy is 17 meV, and so the Huang–Rhys factor is 35. That makes the band 0.24 eV wide at half its height in the cold, and 0.42 eV at 300 K. The two states' parabolas cross 0.14 eV up, which is the classical barrier to capture without light. Any error in HSE06's gap passes into these energies. Stiff modes rule the phonons' mean energy, so the Huang–Rhys factor is a lower bound. In our tests in GaN, this method's emission peaks were 0.15 to 0.9 eV too low.", "At a charge of 0 or above, the vacancy's holes can bond the anions around it in many ways. So further starting structures brought those anions together, or moved one towards the empty site. The most promising new structures, if any, were also relaxed in r²SCAN, and count where it finds them clearly lower. A still lower one isn't ruled out. That near the valence-band top, and at so high a charge, (+4/+2) may not lie in the gap at all, given the error of the correction for the cell's size.", "These numbers aren't settled, and are only for information. Counted from the valence-band top, the runs put the level (+2/−1) at 0.72 eV.", "With the Fermi level less than 0.08 eV below the conduction-band bottom its energy is below zero, so it would form until it had pushed the Fermi level back.", "The size correction reaches 2.2 eV, so the energy at a charge of +4 is less sure. The level (+4/+2) lies inside r²SCAN's own valence band, and would leave the gap if it moved with that edge to HSE06's. Only the nearest neighbours are listed, so longer bonds may be left out."]}, "run_times": {"this_property": ["Our DFT code, r²SCAN single point (8 atoms, 54 k-points): 11 s on 4 vCPUs (Intel Xeon).", "Our DFT code, HSE06 single point (8 atoms, 54 k-points): 15 s on 16 vCPUs (AMD EPYC).", "Our DFT code, r²SCAN single point with band energies (8 atoms, 5×5×5 k-mesh, bands at 4 k-points): 6 s on 4 vCPUs (AMD EPYC).", "Our DFT code, r²SCAN DFPT Γ-point phonons, permittivity and Born charges with their ground state (8 atoms, 5×5×5 k-mesh, further k-points of its own for the field's response): 21 s on 16 vCPUs (AMD EPYC).", "pydefect, finite-size charge corrections, 48 runs: 2 to 4 s each on 4 vCPUs, summing to 1.8 min.", "Its runs, timed or not, include those on the perfect crystal, and any on an element, but not those behind its hull of competing phases."]}}